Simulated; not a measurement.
{"formula": "CuCrHfS4", "space_group": "P2/m", "property": "magnetocrystalline anisotropy and orbital moments", "method": {"name": "r²SCAN with spin–orbit coupling, in the projected form, by second variation", "program": "dft", "known_error": "On insulators with first-row d³ or high-spin d⁵ ions in our tests, it missed the measured anisotropy by up to 0.35 meV per magnetic atom. On eight of those in the DFT code, second variation missed by up to 0.13 meV, which was half of that crystal's measured value, and gave the wrong sign for one with a tiny anisotropy. r²SCAN has no unique form for spins that can tilt. On 60 random magnets with small cells, in the DFT code but with older PAW data and coarser k-meshes, the spin–orbit part in its multicollinear form, which we trust less, differed from the projected form's by a median of 21%, and had the other sign for 6. In the projected form, second variation came within 10% of self-consistent runs for 56 of the 58 of those that had both."}, "notes": ["With so heavy an element, second variation can be a third off a self-consistent result.", "The anisotropy is for 0 K, and includes the dipolar energy. We haven't tested the orbital moments against measurements.", "An element's sites are numbered as they come in the structure.", "The remaining notes are on the crystal's structure and ground state.", "r²SCAN can choose the wrong magnetic order, or give one to a crystal that really has none."], "caution": "Some of these results are doubtful; see the notes after them.", "values": {"anisotropy_constant_MJ_per_m3": 0.024, "anisotropy_energy_meV_per_magnetic_atom": 0.019, "easy_axis": "b", "hard_axis": "[1 0 −0.57]", "direction_is_clear_of_the_known_error": false, "orbital_moments_μB": {"spins along b": {"Cr": -0.018}, "spins along [0.63 0 1]": {"Cr": -0.017}}}, "structure": {"cell": {"a": 5.864, "b": 3.559, "c": 6.082, "beta": 91.62}, "sites": [["Cu", "1a", 0, 0, 0], ["Cr", "1d", 0.5, 0, 0], ["Hf", "1h", 0.5, 0.5, 0.5], ["S", "2m", 0.2542, 0, 0.3174], ["S", "2n", 0.2598, 0.5, 0.8403]], "relaxed_in": "r²SCAN", "starting_structure": "a calculated one from the Materials Project"}, "ground_state": {"method": "r²SCAN", "program": "dft", "energy_above_hull_meV_per_atom": 81, "magnetic_order": "antiferromagnetic"}, "notes_on_the_results": {"notes": ["In the calculated order, spins are parallel out to 3.56 Å, and opposed in all of the Cr–Cr pairs at 5.86 Å and in all at 6.08 Å. The real crystal's pattern can be another.", "Spin–orbit coupling is added to the collinear state by second variation. In r²SCAN the spin moments within atomic spheres are Cr ±2.73, S2 ±0.03 μB. Without spin–orbit coupling, and on a rough k-mesh, the gap is about 0.5 eV.", "The easiest direction comes out as b. Spins along [0.63 0 1] cost 0.0189 meV per magnetic atom more, and along [1 0 −0.57], the hardest, 0.0490. The barrier between the first two is K = 0.0239 MJ/m³, to within about 0.0014 from the k-points and their smearing. K is less than semilocal functionals usually miss by in an insulator, so which direction is easier isn't settled.", "In meV per magnetic atom, the energy along [0.63 0 1] less that along b is made of −0.0165 from spin–orbit coupling in second variation and +0.0354 from the dipolar fields between the atoms (without a sample's shape). Half the change in each element's spin–orbit energy is Cu +0.0097, Cr +0.0007, Hf −0.0207, S −0.0068. That splits what two elements cause together equally between them, and would add up to the first part if second order were exact.", "Orbital moments are means over a site's atoms, projected on orthogonalised (Löwdin) atomic orbitals, in second variation, and positive where parallel to the atom's spin.", "The dipolar part is summed over the spin density of the run without spin–orbit coupling. It leaves out each atom's field on itself, taking an atom to be all the points that lie nearest to it. With touching spheres as the atoms, it would be +0.0345 meV per magnetic atom, in place of +0.0354.", "In its projected form, r²SCAN sees the spin density only along the direction that is being tested, so a tilt of the spins away from that direction has no exchange field.", "The finest k-mesh has 576 points, with a smearing of 0.05 eV. The directions are compared by their free energies at that smearing. The PAW data and the cutoff, of 528 eV, are the defaults of the DFT code.", "The remaining notes are on the crystal's structure and ground state.", "The crystal lies 81 meV per atom above another structure of this formula, one from the Materials Project in space group Imma.", "Without a U, the gap in r²SCAN of a compound with moments on an open d shell can be several times too narrow."]}, "run_times": {"this_property": ["r²SCAN single point (14 atoms, 72 k-points, spin-polarised): 63 s on 4 vCPUs (Intel Xeon).", "NumPy and SciPy, dipolar sum over the spin density: 19 s on 4 vCPUs (Intel Xeon).", "r²SCAN single point with force-theorem magnetic anisotropy, continued from the converged state (14 atoms, 72 k-points, 576-point k-mesh for the non-self-consistent bands, spin-polarised): 8.2 min on 4 vCPUs (Intel Xeon).", "Together these used 38 vCPU-minutes."]}}